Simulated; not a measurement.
{"formula": "Zn4P6ON12", "space_group": "I-43m", "property": "point defect", "of": {"defect": "Zn vacancy"}, "method": {"name": "HSE06 supercell at one k-point, with the atoms held where r²SCAN left them after a search in PBEsol, and corrected for its size", "program": "VASP 6.6.1, with our DFT code for the band gap and the permittivities, and pydefect 0.10.1 for the correction", "known_error": "This sort of defect wasn't checked systematically, but donors' levels deeper than 0.1 eV were 0.3 eV from measured ones on average, and anion vacancies' 0.5 eV; it binds localised holes less deeply than our study in r²SCAN, by up to 2 eV in the widest gaps."}, "notes": ["VASP then ran HSE06 on six of the defect's structures and on the perfect cell, with the atoms held. Those are the states that were stable in r²SCAN or might become so, and the hybrid hasn't tested any other charge. The valence-band top is the perfect cell's highest level, moved by r²SCAN's step from its k-point to the true top, and the gap of 4.6 eV is HSE06's by our DFT code.", "At a charge of 0 or above, the vacancy's holes can bond the anions around it in many ways. So further starting structures brought those anions together, or moved one towards the empty site. The most promising new structures, if any, were also relaxed in r²SCAN, and count where it finds them clearly lower. A still lower one isn't ruled out.", "Only the nearest neighbours are listed, so longer bonds may be left out.", "The remaining notes are on the crystal's structure and ground state.", "The gap in r²SCAN is typically 20 to 30% too narrow, by our tests."], "caution": "Some of these results are doubtful; see the notes after them.", "values": {"host_band_gap_eV": 4.64, "stable_charges": [2, -1, -2], "transition_levels": [{"charges": "+2/-1", "above_valence_band_eV": 0.76, "below_conduction_band_eV": 3.88}, {"charges": "-1/-2", "above_valence_band_eV": 1.21, "below_conduction_band_eV": 3.43}]}, "structure": {"cell": {"a": 8.023}, "sites": [["Zn", "8c", 0.1483, 0.1483, 0.1483], ["P", "12d", 0.25, 0.5, 0], ["O", "2a", 0, 0, 0], ["N", "24g", 0.1374, 0.1374, 0.4015]], "relaxed_in": "r²SCAN", "starting_structure": "a calculated one from the Materials Project"}, "ground_state": {"method": "r²SCAN", "program": "our DFT code", "energy_above_hull_meV_per_atom": 0, "magnetic_order": "none"}, "notes_on_the_results": {"notes": ["Charges from +4 to −2 were calculated, in a supercell of 92 atoms whose images lie 11.3 Å apart. There, at one mean-value k-point, away from Γ, VASP relaxed 23 defect structures with PBEsol, and then, with r²SCAN, the best at each charge that the defect held. A relaxation stops, often at its first step in the second functional, once it is predicted to gain under 4 meV more in the first or 8 meV in the second, and that gain is counted. One that runs out of steps may have up to 50 meV left. The size correction (after Kumagai and Oba) uses a static permittivity of 8.6.", "As the Fermi level rises through the gap, the defect's charge goes from +2 to −1, then −2. (+2/−1) lies 0.76 eV above the valence-band top and 3.88 eV below the conduction-band bottom. It takes more than one electron at once (negative U), and there the charge +1 lies 0.43 eV higher and 0 lies 0.30 eV higher. (−1/−2) lies 1.21 eV above the valence-band top and 3.43 eV below the conduction-band bottom.", "Counting from the valence-band top, the study from r²SCAN's energies, in the same gap, has (+2/0) at 0.55 eV; (0/−1) unsettled at 0.91 eV; (−1/−2) at 1.52 eV. That study's energy at a charge of −1 isn't plain r²SCAN's, whose self-interaction tends to spread a carrier. The trapped hole's energy is taken from its orbital, as calculated in the same structure without that carrier.", "At a charge of −2, its 3 nearest N (at first 2.03 Å away) move about 0.05 Å outwards, and its nearest O (at first 2.06 Å away) moves about 0.45 Å outwards. At a charge of −1, with one unpaired electron and 54% of the atoms' spin on one N, its 3 nearest N (at first 2.03 Å away) move about 0.05 Å outwards, and its nearest O (at first 2.06 Å away) moves about 0.45 Å outwards. At a charge of +2, one N atom nearby moves 2.1 Å, into the empty site, and then has 2 N at 1.32 Å.", "At a charge of +2, HSE06 leaves a force of 1.2 eV/Å, net of any in the perfect cell, on an atom, so that state might gain up to some tenths of an eV by relaxing. With self-interaction taken out, the study in r²SCAN traps a hole 1.52 eV from the valence-band top, at a charge of −1. Methods can differ by half an eV or more on such a carrier, even on one structure.", "HSE06 often makes so wide a gap too narrow, by a few tenths of an eV or, in the widest, by over 2 eV, so levels may lie further from one edge or both than is given, and one just inside the true gap may be missed."]}, "run_times": {"this_property": ["Our DFT code, r²SCAN single point (23 atoms, 32 k-points): 6 s on 4 vCPUs (Intel Xeon 6975P-C).", "Our DFT code, HSE06 single point with band energies (23 atoms, 3×3×3 k-mesh, bands at 4 k-points): 37 s on 16 vCPUs (AMD EPYC).", "Our DFT code, r²SCAN single point with band energies (23 atoms, 5×5×5 k-mesh, bands at 4 k-points): 12 s on 4 vCPUs (Intel Xeon 6975P-C).", "Our DFT code, r²SCAN DFPT Γ-point phonons, permittivity and Born charges with their ground state (23 atoms, 32 k-points, further k-points of its own for the field's response): 49 s on 16 vCPUs (AMD EPYC).", "pydefect, finite-size charge corrections, 33 runs: 2 to 3 s each on 4 vCPUs, summing to 78 s.", "Its runs, timed or not, include those on the perfect crystal, and the semilocal search for the defect's structures."]}}